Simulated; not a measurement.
{"fragment": "WO2Cl2", "formula": "WO2Cl2", "face": "tetragonal WSi₂(112)", "about": "Part of a network of reactions for the thermal atomic layer deposition of WSi2 on itself. The slab was cut from the crystal at rev-vdW-DF2's lattice (a = 3.226, c = 7.858 Å), and is 8.4 Å thick, with its lowest 57% of atoms held and Si outermost. In rev-vdW-DF2 it had the lowest surface energy of 19 endings of 9 low-index faces that aren't polar, each in its smallest cell, at chemical potentials midway between those of the film's equilibria with its two neighbouring solids. In rev-vdW-DF2's tests of this slab with Cl, CO and an adatom, a finer k-mesh than the energies' moved an energy of adsorption by up to 0.005 eV (0.3%), a wider cell (where the site was the same) by 0.04 eV (2.4%), and more held layers by 0.09 eV (5.5%), where the percentages are of those energies' mean size. Its outer atoms shift off their symmetric places, in patterns that lie within 0.02 eV a cell of one another. The film is taken to be this form of the crystal, though it may grow in another, or be amorphous.", "method": "Plane-wave PAW DFT. rev-vdW-DF2 made the structures and vibrations, from starts that learned potentials proposed, and r²SCAN+rVV10, optB88-vdW and RPBE are single points on those structures. optB88-vdW is close kin to rev-vdW-DF2, so their agreement shows little, and RPBE has no dispersion, so it binds large fragments too weakly. A star marks what is adsorbed. Each fragment is alone in its cell on a clean face, where a film that grows is crowded and rough. Energies are electronic, with no zero-point energy unless they say so. The slab is W24Si60, with its lowest 48 atoms held, in a cell of 1.24 nm² by 25 Å, with a dipole correction. Its k-mesh is 2×2 shifted for structures and 3×3 for energies, which are extrapolated from a Gaussian smearing of 0.2 eV. Each energy had a search for lower electronic states. rev-vdW-DF2's also tested for a magnet, and the other methods have spin only where it found one. Free molecules and solids were relaxed in rev-vdW-DF2 too, in cells and meshes of their own, and each method has one cutoff for them and the slab. Atoms count as bonded within 1.22 times the sum of their covalent radii plus 0.1 Å, and hollows of different stacking aren't told apart. Wavenumbers are with the slab held still, so by the reduced mass the stretch of a bond to one of its atoms is too low, by up to about half where that atom is much the lighter.", "search": "The learned potential PET-MAD relaxed 112 starts, which were made by bringing the free molecule down onto the face, and as that could put its centre on the slab, 72 more that were docked. It then tried 96 changes to the lowest. Another learned potential relaxed 144 more starts. DFT relaxed 3 of the proposed structures.", "known_errors": ["Against 9 binding energies of H, O and small molecules on Ru, Rh and Ir, derived from measurements, the mean absolute error was 0.33 eV (29% of the mean size) in rev-vdW-DF2, 0.49 (43%) in r²SCAN+rVV10, 0.33 (29%) in optB88-vdW and 0.29 (25%) in RPBE. In rev-vdW-DF2, all of them were too strong. RPBE's error is mostly that of NH₃ and two alkanes, which it binds too weakly or not at all. In rev-vdW-DF2, 7 differences between them of over 0.2 eV (0.61 on average) were 25% off, and 100% had the right sign. So rev-vdW-DF2 missed our pass mark (0.2 eV and 25%, with differences under 50% off and 85% right in sign). Trends between faces are barely tested. No measured case had a halogen, a precursor or a large ligand, or was on Mo or a compound.", "In all 26 whole reactions that were checked against tabulated enthalpies (of metal halides, carbonyls and RuO₄), all four methods put the way from the gaseous precursor to the film too far uphill, by a mean 1.6 to 1.9 eV a molecule (47% to 57% of the mean size). Their spread doesn't show this error, and how it's shared among the steps is unknown.", "A random 75 early fragments were searched again, about three times as hard and from another seed. In rev-vdW-DF2 that found a state over 0.1 eV lower (3% of a mean formation energy) in 6 of them, by at most 0.8 eV. The larger ones among them had had about 50 to 65 starts on PET-MAD, where later ones have 112."], "first_starts_that_became_something_else_on_PET-MAD": {"WO2Cl* + Cl*": 13}, "adsorption_energy_eV": {"reaction": "WO2Cl2(g) → WO2Cl2*", "rev-vdW-DF2": -2.94, "r²SCAN+rVV10": -3.32, "optB88-vdW": -2.98, "RPBE": -1.45, "range": "1.87 eV, 70% of their mean size (0.38 eV without RPBE)", "signs": "agree"}, "formation_energy_eV": {"reaction": "W(solid) + 2 HCl(g) + 2 H2O(g) → WO2Cl2* + 3 H2(g)", "rev-vdW-DF2": -3.72, "r²SCAN+rVV10": -3.88, "optB88-vdW": -4.13, "RPBE": -2.44, "range": "1.69 eV, 48% of their mean size (0.41 eV without RPBE)", "signs": "agree"}, "desorption": {"about": "Whole, by detailed balance with an ideal gas, assuming that every collision sticks with no barrier, on 15 sites a nm². It may react sooner. The adsorbate's atoms vibrate harmonically on a rigid slab, with imaginary modes and those under 50 cm⁻¹ raised to that, which understates the entropy of what is loosely bound.", "°C": [200, 300, 400], "rev-vdW-DF2_zero_point_change_on_adsorbing_eV": 0.02, "free_energy_of_adsorption_at_10_Pa_eV": {"rev-vdW-DF2": [-1.51, -1.22, -0.94], "r²SCAN+rVV10": [-1.89, -1.6, -1.32], "optB88-vdW": [-1.54, -1.26, -0.97], "RPBE": [-0.02, 0.27, 0.55]}, "log10_rate_constant_per_s": {"rev-vdW-DF2": [-12.4, -7.1, -3.4], "r²SCAN+rVV10": [-16.5, -10.5, -6.3], "optB88-vdW": [-12.8, -7.4, -3.7], "RPBE": [3.5, 6.0, 7.7], "range": [20.0, 16.5, 14.0], "range_without_RPBE": [4.1, 3.4, 2.9]}}, "in_rev-vdW-DF2": {"bonded": "W to 3 Si and 1 W; O to 1 Si (×2)", "bonds_to_the_slab_Å": {"W1–W(s)": [2.54], "W1–Si(s)": [2.71, 2.81, 3.16], "O4–Si(s)": [1.67], "O5–Si(s)": [1.69]}, "own_bonds_Å": {"W1–Cl2": 2.35, "W1–Cl3": 2.31, "W1–O4": 1.96, "W1–O5": 1.94}, "bader_charge_e": -1.88, "bader_charges_e": {"W1": 1.77, "Cl2": -0.5, "Cl3": -0.49, "O4": -1.33, "O5": -1.32}, "work_function_eV": {"clean": 4.63, "with_it": 5.12}, "d_band_centre_of_the_bonded_atoms_when_clean_eV": -0.31, "largest_move_of_a_slab_atom_Å": 0.32, "wavenumbers_cm-1": "52 79 85 95 101 148 167 230 285 315 346 512 557 606 640", "poses_and_their_eV_above_it_on_the_structures_mesh": [["W to 3 Si and 1 W; O to 1 Si (×2)", 0.0], ["W to 3 Si and 1 W; Cl to 1 Si; O to 1 Si (×2)", 0.32], ["W to 2 Si and 1 W; Cl to 1 Si; O to 1 Si", 0.52]], "structure_Å": "W1 0.00 0.00 1.43; Cl2 1.50 -1.62 2.23; Cl3 -1.50 1.49 2.35; O4 -1.31 -1.43 1.70; O5 1.49 1.21 1.73; W(s) 0.03 -0.05 -1.10; Si(s) -0.82 2.34 -0.53; Si(s) 2.09 1.38 0.15; Si(s) -1.46 -1.84 0.09"}, "run_times": ["a search for a fragment's poses with the learned potential PET-MAD (89 atoms): 1,208 s on 16 vCPUs (AMD EPYC).", "relaxations with a learned potential, and not DFT (89 atoms): 19 s on one shared H100.", "rev-vdW-DF2 relaxation of a slab, 4 runs (84 to 89 atoms): 26 to 154 s each on 16 vCPUs (AMD EPYC).", "rev-vdW-DF2 single point on a slab, with a search for lower electronic states, 3 runs (84 to 89 atoms): 16 to 282 s each on 16 vCPUs (AMD EPYC).", "r²SCAN+rVV10 single point on a slab, with a search for lower electronic states, 2 runs (84 to 89 atoms): 82 to 142 s each on 16 vCPUs (AMD EPYC).", "optB88-vdW single point on a slab, with a search for lower electronic states, 2 runs (84 to 89 atoms): 29 to 53 s each on 16 vCPUs (AMD EPYC).", "RPBE single point on a slab, with a search for lower electronic states, 2 runs (84 to 89 atoms): 19 to 36 s each on 16 vCPUs (AMD EPYC).", "rev-vdW-DF2 force constants of an adsorbate by finite differences in the DFT code (89 atoms): 477 s on 16 vCPUs (AMD EPYC)."]}